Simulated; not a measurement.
{"formula": "KTiCl4", "space_group": "C2/c", "property": "band gap", "method": {"name": "HSE06, without phonons or spin–orbit coupling", "program": "dft", "known_error": "In our tests on 44 magnetic insulators of 3d metals, HSE06 missed the measured gap, mostly an edge of absorption, by 0.7 eV on average, and was usually too wide."}, "notes": ["The least direct gap is taken within one spin.", "HSE06's band edges were sought on its k-mesh, at points where the ground state's bands lie at or near their edges, and where its own levels pointed to a narrower gap. So a place that symmetry doesn't fix is usually taken from those bands, and is only rough.", "Excitations within a partly filled d shell can absorb light far below this gap.", "Coordinates of k are in the reciprocal axes of the conventional cell.", "The remaining notes are on the crystal's structure and ground state.", "r²SCAN+U+rVV10 can choose the wrong magnetic order, or give one to a crystal that really has none.", "A U can give moments to a compound with one d electron that really has none, as it does the metal SrVO₃, and VO₂, whose ions really pair."], "caution": "The crystal's structure or ground state is in some doubt; see the notes after the results.", "values": {"band_gap_eV": 2.56, "gap_type": "indirect", "valence_top_at": "zone-boundary point k = (0, 1, 0)", "conduction_bottom_at": "Γ", "least_direct_gap_eV": 2.64, "least_direct_gap_at": "near k = (0, 0.4, 0)", "sizes_of_the_largest_moments_within_atomic_spheres_μB": {"Ti": 0.81}}, "structure": {"cell": {"a": 9.472, "b": 13.666, "c": 6.376, "beta": 112.29}, "sites": [["K", "4e", 0, 0.2278, 0.25], ["Ti", "4e", 0, 0.5689, 0.25], ["Cl", "8f", 0.1512, 0.4364, 0.1663], ["Cl", "8f", 0.1741, 0.3151, 0.7164]], "relaxed_in": "r²SCAN+U+rVV10 (U = 1.4 eV on Ti)", "starting_structure": "a calculated one from the Alexandria database"}, "ground_state": {"method": "r²SCAN+U+rVV10", "program": "dft", "energy_above_hull_meV_per_atom": 44, "band_gap_eV": 1.59, "magnetic_order": "ferromagnetic", "kind_of_order_is_decided_in_this_method": false}, "notes_on_the_results": {"notes": ["Both edges belong to the majority spin.", "The remaining notes are on the crystal's structure and ground state.", "The magnetic order is undecided, since the lowest states are too close to rank with confidence.", "The gap depends on the order: in r²SCAN+U+rVV10 and on the same k-points, another state, with opposed spins and no net moment, has a gap that is 0.05 eV wider."]}, "run_times": {"this_property": ["HSE06 single point with band energies (12 atoms, 24 k-points, bands at 4 k-points, spin-polarised): 31 s on 16 vCPUs (Intel Xeon)."]}}